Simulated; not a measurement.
{"formula": "CaLa12Ni6", "space_group": "Im-3", "property": "plasma frequency and Fermi velocity", "method": {"name": "r²SCAN", "program": "The DFT code and BoltzTraP2 26.3.1", "known_error": "In our tests on 28 metals, its plasma frequencies missed the measured ones by 13% in the median and were mostly too high, most of all in the magnets Fe and FeSn, at 1.7 and 2.6 times the measured."}, "notes": ["BoltzTraP2 interpolated the bands from 3147 irreducible k-points. The sums over the Fermi surface are at 300 K, without spin–orbit coupling. The plasma frequency is Drude's, unscreened. All electrons are taken to have one mean free path λ, which isn't calculated. Correlations that make electrons heavier are left out.", "These are the figures of the magnetic order that is given, and can change much with that order."], "caution": "The crystal's structure or ground state is in some doubt; see the notes after the results.", "structure": {"cell": {"a": 10.405}, "sites": [["Ca", "2a", 0, 0, 0], ["La", "24g", 0, 0.1864, 0.3198], ["Ni", "12e", 0.1222, 0, 0.5]], "relaxed_in": "r²SCAN", "starting_structure": "a calculated one from the Alexandria database"}, "values": {"plasma_frequency_eV": 2.11, "rms_fermi_velocity_1e5_m_per_s": 1.92, "resistivity_times_mean_free_path_1e-16_ohm_m2": 23.5, "spin_polarisation_of_current_percent": -10}, "ground_state": {"method": "r²SCAN", "program": "dft", "energy_above_hull_meV_per_atom": 22, "magnetic_order": "ferromagnetic", "kind_of_order_is_decided_in_this_method": false}, "notes_on_the_results": {"notes": ["The mean plasma frequency is 1.42 eV for the majority spin and 1.56 eV for the minority spin, which add in squares. In these sums the two spins have 0.74 and 0.64 states per eV and atom, with root-mean-square velocities of 1.76 and 2.08 × 10⁵ m/s. With one relaxation time, the current's spin polarisation is 10%, in favour of the minority spin.", "The remaining notes are on the crystal's structure and ground state.", "The magnetic order is undecided, since a rougher run with opposed spins, which are slight within the atomic spheres, ended near or below parallel spins and wasn't followed up. DFT often gives a metal weak moments that the real one lacks, so this one's may not be real."]}, "run_times": {"this_property": ["r²SCAN single point with band energies, 22 runs (19 atoms, 6×6×6 k-mesh, spin-polarised): from 74 s (bands at 11 k-points) to 6.0 min (bands at 320 k-points) on 16 vCPUs, summing to 72 min.", "BoltzTraP2, band interpolation and Boltzmann transport, 6 runs (19 atoms): from 4 s (26 bands, 11 irreducible k-points) to 2.1 min (28 bands, 3,147 irreducible k-points) on 4 vCPUs (Intel Xeon), summing to 2.9 min.", "Together these used 19 vCPU-hours."]}}